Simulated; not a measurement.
{"formula": "Sc2IrPt", "space_group": "P4/mmm", "property": "electric field gradients and quadrupole couplings", "method": {"name": "r²SCAN", "program": "dft", "known_error": "These runs use's own PAW data, which differ from the ground state's."}, "notes": ["The gradients are for atoms at rest. Vzz is the tensor's principal value of largest size. A coupling is the size of eQVzz/h, for the isotope's tabulated quadrupole moment Q (Stone, IAEA, INDC(NDS)-0833, 2021).", "Spin–orbit coupling is left out, which can move the gradients at and beside Ir and Pt. In our tests it moved some heavy elements' by next to nothing, and Bi's in Bi₂Se₃ by over half.", "We haven't compared a gradient at Pt with measurement, so the known error doesn't cover it."], "caution": "Some of these results are doubtful; see the notes after them.", "values": {"sites": {"Sc": {"Vzz_1e21_V_per_m2": -0.63, "asymmetry": 0.0, "isotope": "45Sc", "quadrupole_coupling_size_MHz": 3.35, "highest_NQR_line_MHz": 0.718}, "Ir": {"Vzz_1e21_V_per_m2": 7.33, "asymmetry": 0.0, "Vzz_axis": "along c", "isotope": "191Ir", "quadrupole_coupling_size_MHz": 145, "highest_NQR_line_MHz": 72.3}, "Pt": {"Vzz_1e21_V_per_m2": 1.66, "asymmetry": 0.0}}}, "structure": {"cell": {"a": 3.189, "c": 6.737}, "sites": [["Sc", "2g", 0, 0, 0.2456], ["Ir", "1c", 0.5, 0.5, 0], ["Pt", "1d", 0.5, 0.5, 0.5]], "relaxed_in": "r²SCAN", "starting_structure": "a calculated one from the Alexandria database"}, "ground_state": {"method": "r²SCAN", "program": "dft", "energy_above_hull_meV_per_atom": 13, "magnetic_order": "none"}, "notes_on_the_results": {"notes": ["By Löwdin's projections in the DFT code, Ir's d orbitals hold 8.13 electrons, and dxy + dx²−y² − (dxz + dyz)/2 − dz² is −0.10, with z along the axis of Vzz. These counts move charge from anions to cations, so they compare only between sites with like neighbours, and to about 0.03 electron. A positive imbalance makes Vzz more positive, but uneven p orbitals, which aren't counted, often outweigh it.", "The gradient at Pt is what is left of large parts that cancel.", "The gradient at Ir is less sure than the known error says.", "At Sc and Pt, a coarser mesh of k-points may change the gradient by up to a quarter, or by 0.04 × 10²¹ V/m² where it is small.", "The remaining notes are on the crystal's structure and ground state.", "Learned potentials relaxed some other structures of this formula and put them higher, and DFT didn't calculate them, so one may still be lower."]}, "run_times": {"this_property": ["r²SCAN single point with electric field gradients (4 atoms, 14,872 k-points): 3.0 min on 4 vCPUs (Intel Xeon).", "r²SCAN single point with electric field gradients on a coarser k-mesh as a check (4 atoms, 5,776 k-points): 61 s on 4 vCPUs (Intel Xeon).", "r²SCAN single point (4 atoms, 3,072 k-points): 19 s on 4 vCPUs (AMD EPYC).", "Together these used 17 vCPU-minutes."]}}